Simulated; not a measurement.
{"formula": "SnSe3", "space_group": "P2_1/m", "property": "Seebeck coefficient against doping and temperature", "of": {"carriers": "holes"}, "method": {"name": "Boltzmann equation at a constant relaxation time, on r²SCAN's bands with spin–orbit coupling and without rVV10", "program": "The DFT code and BoltzTraP2 26.3.1", "known_error": "In our tests on six undoped semimetals at 300 K, it had the wrong sign in four, and missed the measured coefficients by 9 to 177 μV/K. In later tests with the DFT code on ScAs and WSi₂, whose bands overlap by over 1 eV, it had the right signs, and missed their small coefficients by up to 7 μV/K. Our only test on a doped crystal whose bands overlap by over 0.1 eV in r²SCAN was Cu₃SbSe₄, which is really a semiconductor, and there it missed measured coefficients by up to 340 μV/K. Our checks add no k-points between the lines that a note describes, so a value can occasionally be off by several times what they show, above all where many bands cross near an edge, as in a supercell."}, "notes": ["Each mass is that of one parabolic band with as many holes and the same conductivity or Seebeck coefficient. Those are of the holes alone, and count the undoped crystal's own among them.", "The values without an axis are for grains of all orientations side by side. In so low a symmetry the axes are the conductivity's principal ones, which are found anew at each doping and temperature.", "While one sign of carrier conducts, the coefficient depends on how the relaxation time changes with energy, and not on its length. The second set of values has scattering in proportion to the density of states, which in doped crystals missed measurements by more, nearly always falling short, and sometimes had the wrong sign. Among undoped semimetals it had the measured sign in CoSi, NbP, NbAs, TaAs and ScAs, but on r²SCAN's bands not in Fe₂VAl.", "Doping only moves the Fermi level in the static crystal's bands, which is crude at 10²¹ per cm³. Phonon drag and polarons are left out, and whether the crystal can be so doped or so heated isn't calculated."], "caution": "Some of these results are doubtful; see the notes after them.", "values": {"net_doping_per_cm3": [1e+18, 1e+19, 1e+20, 1e+21], "seebeck_coefficient_microvolt_per_K": {"300 K": [13, 13, 15, 18], "600 K": [18, 18, 23, 31], "900 K": [17, 18, 22, 37]}, "seebeck_coefficient_with_scattering_by_density_of_states_microvolt_per_K": {"300 K": [40, 40, 42, 4], "600 K": [61, 61, 59, 12], "900 K": [65, 65, 62, 20]}, "seebeck_coefficient_by_axis_microvolt_per_K": {"best conducting": {"300 K": [-5, -5, -1, 18], "600 K": [-9, -9, -3, 35], "900 K": [-11, -10, -5, 48]}, "second": {"300 K": [35, 35, 35, 17], "600 K": [57, 57, 57, 26], "900 K": [65, 65, 65, 27]}, "third": {"300 K": [9, 9, 10, 15], "600 K": [-7, -6, 2, 27], "900 K": [-31, -31, -22, 27]}}, "conductivity_over_relaxation_time_1e18_per_ohm_m_s": {"300 K": [41, 41, 43, 78], "600 K": [46, 46, 47, 76], "900 K": [53, 53, 54, 75]}, "conductivity_over_relaxation_time_by_axis_1e18_per_ohm_m_s": {"best conducting": {"300 K": [57, 57, 57, 120], "600 K": [62, 62, 62, 120], "900 K": [70, 70, 70, 110]}, "second": {"300 K": [49, 49, 53, 85], "600 K": [56, 56, 60, 84], "900 K": [66, 66, 69, 83]}, "third": {"300 K": [18, 18, 19, 29], "600 K": [20, 20, 20, 28], "900 K": [24, 24, 24, 29]}}, "undoped_seebeck_coefficient_microvolt_per_K": {"300 K": 13, "600 K": 18, "900 K": 17}, "undoped_seebeck_coefficient_with_scattering_by_density_of_states_microvolt_per_K": {"300 K": 40, "600 K": 61, "900 K": 65}, "undoped_seebeck_coefficient_by_axis_microvolt_per_K": {"best conducting": {"300 K": -5, "600 K": -9, "900 K": -11}, "second": {"300 K": 35, "600 K": 57, "900 K": 65}, "third": {"300 K": 9, "600 K": -7, "900 K": -32}}, "undoped_conductivity_over_relaxation_time_1e18_per_ohm_m_s": {"300 K": 41, "600 K": 46, "900 K": 53}, "undoped_conductivity_over_relaxation_time_by_axis_1e18_per_ohm_m_s": {"best conducting": {"300 K": 57, "600 K": 62, "900 K": 70}, "second": {"300 K": 49, "600 K": 56, "900 K": 66}, "third": {"300 K": 18, "600 K": 20, "900 K": 24}}, "undoped_carriers_of_each_sign_per_cm3": {"300 K": 2.4e+20, "600 K": 3e+20, "900 K": 4.1e+20}, "fermi_level_below_the_valence_band_top_eV": {"300 K": [0.22, 0.22, 0.24, 0.44], "600 K": [0.23, 0.23, 0.25, 0.44], "900 K": [0.25, 0.25, 0.27, 0.44]}, "conductivity_mass_in_electron_masses": {"300 K": [0.21, 0.21, 0.22, 0.36], "600 K": [0.24, 0.24, 0.25, 0.38], "900 K": [0.29, 0.29, 0.29, 0.41]}, "seebeck_mass_in_electron_masses": {"300 K": [0.55, 0.55, 0.57, 0.59], "600 K": [0.58, 0.58, 0.59, 0.56], "900 K": [0.59, 0.6, 0.6, 0.55]}, "highest_power_factor_over_relaxation_time_1e10_W_per_m_K2_s": {"300 K": 3.0, "600 K": 8.3, "900 K": 11}, "doping_at_that_power_factor_per_cm3": {"300 K": 7e+20, "600 K": 7e+20, "900 K": 9e+20}, "seebeck_coefficient_at_that_power_factor_microvolt_per_K": {"300 K": 22, "600 K": 36, "900 K": 39}, "overlap_of_these_bands_eV": 0.36}, "structure": {"cell": {"a": 5.82, "b": 4.111, "c": 9.553, "beta": 107.5}, "sites": [["Sn", "2e", 0.2105, 0.25, 0.402], ["Se", "2e", 0.689, 0.25, 0.3891], ["Se", "2e", 0.7128, 0.25, 0.95], ["Se", "2e", 0.9953, 0.25, 0.8378]], "relaxed_in": "r²SCAN+rVV10", "starting_structure": "a calculated one from the Alexandria database"}, "ground_state": {"method": "r²SCAN+rVV10", "program": "dft", "energy_above_hull_meV_per_atom": 153, "magnetic_order": "none"}, "notes_on_the_results": {"notes": ["The undoped crystal's own electrons and holes change the coefficient by 10 μV/K or more up to 10²⁰ per cm³ at 300 K, up to 10²⁰ at 600 K and up to 10²¹ at 900 K, and the second set's often at heavier doping and lower temperature too. Those values hang on the overlap, and on giving electrons and holes the same relaxation time. r²SCAN can close a real gap. HSE06 gives these bands no gap.", "The bands have an overlap of 0.36 eV, against an overlap of 0.36 eV without spin–orbit coupling. A narrow gap or an overlap can change much with the method, and these results with it.", "Within 0.3 eV of their top, the valence bands have maxima at a point near k = (0.42, 0.27, −0.1) (4 valleys) and at a point near k = (0.43, 0, −0.62) (2 valleys, 0.02 eV lower). Here k is in the reciprocal axes of the conventional cell. Valleys with a barrier of under 15 meV between them count as one. Where two bands cross, the interpolation can make the crossing look like a valley.", "The sums count the calculated bands' states within 1.2 eV of the band edges, with BoltzTraP2's limit on the Fermi function's argument (fd._FD_XMAX) set to 60. For the second set, our script finds the mean squared velocity at each energy in bins of 0.005 meV, on up to eight randomly shifted k-meshes.", "BoltzTraP2 interpolated the bands from 2,792 k-points that symmetry leaves distinct, and misses further points near the edges by about 1 meV. The crystal's lattice planes lie up to 9.1 Å apart, so each k-point near a band edge was put on a line of 12 across the zone, at right angles to those planes. As a check, the sums were repeated with lines of half as many, and with a Fourier series that is smoother from one line to the next, and on a coarser mesh of the interpolated bands, each time with other random shifts. That changes the given tables of Seebeck coefficients and conductivities by 3% or less, with a coefficient's size taken as at least 86 μV/K and at most 500.", "If the real crystal has a gap, even HSE06 may leave it too narrow or closed, since the structure was relaxed without one, which can move the bonds that set it.", "The undoped values hang on the overlap, and the coefficient above all on the assumption that electrons and holes have the same relaxation time.", "The highest power factor is sought among the dopings of 10¹⁷ to 10²¹ per cm³ that give the coefficient the carriers' own sign, and leave the Fermi level within 0.5 eV of the overlap. At 300, 600 and 900 K its coefficient is under 100 μV/K in size, so the carriers' own conduction of heat would leave a poor thermoelectric."]}, "run_times": {"this_property": ["r²SCAN single point (8 atoms, 50 k-points): 7 s on 4 vCPUs (AMD EPYC).", "r²SCAN single point (8 atoms, 432 k-points): 10 s on 16 vCPUs (AMD EPYC).", "r²SCAN single point with band energies, 2 runs (8 atoms, 224 k-points): 9 s (bands at 49 k-points) and 13 s (bands at 306 k-points) on 16 vCPUs (AMD EPYC).", "r²SCAN single point with band energies (8 atoms, 224 k-points, bands at 25 k-points): 18 s on 4 vCPUs (AMD EPYC).", "r²SCAN+SOC single point with band energies, 4 runs (8 atoms, 240 k-points): from 31 s (bands at 56 k-points) to 70 s (bands at 299 k-points) on 16 vCPUs (AMD EPYC), summing to 3.6 min.", "r²SCAN+SOC single point with band energies, 9 runs (8 atoms, 240 k-points): from 84 s (bands at 227 k-points) to 3.5 min (bands at 226 k-points) on 16 vCPUs (Intel Xeon), summing to 21 min.", "BoltzTraP2, band interpolation and Boltzmann transport, 3 runs (8 atoms, 6 bands): from 1.8 min (2,041 irreducible k-points) to 2.9 min (2,792 irreducible k-points) on 16 vCPUs (AMD EPYC), summing to 7.4 min.", "BoltzTraP2, band interpolation and Boltzmann transport (8 atoms, 6 bands, 2,792 irreducible k-points): 72 s on 4 vCPUs (AMD EPYC).", "BoltzTraP2, band interpolation and search for valleys (8 atoms, 6 bands, 759 irreducible k-points): 25 s on 4 vCPUs (AMD EPYC).", "Together these used 8.8 vCPU-hours."]}}